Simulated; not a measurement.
{"formula": "Li2GeMoN4", "space_group": "I-4", "property": "relaxed structure and formation energy", "method": {"name": "r²SCAN", "program": "dft", "known_error": "On compounds other than oxides and halides in our tests, it missed measured formation enthalpies by 0.06 eV per atom and volumes by 1.6% on average. Its competing phases and elements may have used any of our builds. Put on one zero, their energies agreed within 0.13 meV per atom in nine of ten, but about one magnetic run in fifty ended in another state."}, "notes": ["A learned potential took the relaxation's first steps, and DFT finished it. No distortion of lower symmetry was looked for, except any that an order of spins or orbitals brings, so the crystal may be unstable against one.", "The hull is built from a list of measured and predicted phases of these elements, in the same method. Most of those were relaxed by a learned potential and then loosely by DFT, which in a few left the potential's cell as it was.", "In our tests the cohesive energies of 22 transition metals missed by 0.4 eV per atom on average, and a compound carries its elements' errors in proportion.", "A label such as Li1 counts that element's sites, in the structure's order.", "The formation energy is relative to bcc Li, diamond Ge, bcc Mo and N₂ molecules.", "Our list of phases has no other structure of this formula, so none was compared.", "The gap in r²SCAN is typically 20 to 30% too narrow, by our tests."], "structure": {"cell": {"a": 4.687, "c": 8.615}, "sites": [["Li", "2a", 0, 0, 0], ["Li", "2c", 0, 0.5, 0.25], ["Ge", "2b", 0, 0, 0.5], ["Mo", "2d", 0, 0.5, 0.75], ["N", "8g", 0.2023, 0.2475, 0.6262]], "relaxed_in": "r²SCAN", "before_relaxation": {"source": "a calculated one from the Alexandria database", "space_group": "I-4", "cell": {"a": 4.741, "c": 8.698}, "sites": [["Li", "2a", 0, 0, 0], ["Li", "2c", 0, 0.5, 0.25], ["Ge", "2b", 0, 0, 0.5], ["Mo", "2d", 0, 0.5, 0.75], ["N", "8g", 0.2019, 0.2471, 0.6263]]}}, "values": {"formation_energy_eV_per_atom": -0.559, "energy_above_hull_meV_per_atom": 65, "cohesive_energy_eV_per_atom": 4.54, "band_gap_eV": 1.97, "gap_is_direct": false, "least_direct_gap_eV": 2.03, "density_g_per_cm3": 4.18, "volume_Å3_per_atom": 11.83, "magnetic_order": "none", "dimensions_of_bonding": 3, "is_polar": false, "nearest_neighbours_Å": {"Ge–N": 1.85, "Mo–N": 1.85, "Li–N": 2.1}, "neighbours": {"Li1": "4 N at 2.13 Å [LiN₄ tetrahedron, angles 105 to 119°]", "Li2": "4 N at 2.10 Å [LiN₄ tetrahedron, angles 105 to 119°]", "Ge": "4 N at 1.85 Å [GeN₄ tetrahedron]", "Mo": "4 N at 1.85 Å [MoN₄ tetrahedron]", "N": "1 Ge at 1.85 Å, 1 Mo at 1.85 Å (Ge–N–Mo 118°) and 2 Li at 2.10 and 2.13 Å"}, "shortest_distances_of_other_pairs_Å": {"Li–Li": 3.18, "Li–Ge": 3.18, "Li–Mo": 3.18, "Ge–Mo": 3.18}, "lowest_mixture_of_other_formulas": [{"formula": "LiGe2N3", "space_group": "Cmc2_1", "share_of_atoms": 0.375, "formation_energy_eV_per_atom": -0.453, "structure_is_from": "the Materials Project"}, {"formula": "LiMo2N3", "space_group": "P6_3/mcm", "share_of_atoms": 0.307, "formation_energy_eV_per_atom": -0.772, "structure_is_from": "our own calculations"}, {"formula": "Li6MoN4", "space_group": "P4_2/nmc", "share_of_atoms": 0.25, "formation_energy_eV_per_atom": -0.863, "structure_is_from": "the Materials Project"}, {"formula": "N2", "space_group": "Pa-3", "share_of_atoms": 0.068, "formation_energy_eV_per_atom": -0.016, "structure_is_from": "the Materials Project"}], "energy_above_that_mixture_meV_per_atom": 65}, "notes_on_the_results": {"notes": ["Through its 4 N, each Li shares corners with 4 Li (Li–N–Li 98°), 4 Ge and 4 Mo. Through its 4 N, Ge shares corners with 8 Li and 4 Mo. Through its 4 N, Mo shares corners with 8 Li and 4 Ge.", "No moments survive from a start with parallel spins.", "The band gap is indirect, from a point near k = (0.05, 0.44, 0) to the zone-boundary point k = (0, 0, 1). The least direct gap lies at the zone-boundary point k = (0, 0, 1). Here k is in the reciprocal axes of the conventional cell."]}, "run_times": {"relaxation_and_ground_state": ["The learned potential PET-MAD, first guess at the structure, which DFT may not use (8 atoms): 8 s on 4 vCPUs (AMD EPYC).", "r²SCAN single point, 2 runs (8 atoms): 9 s (432 k-points) and 13 s (5×5×5 k-mesh, spin-polarised) on 4 vCPUs (Intel Xeon).", "r²SCAN relaxation (8 atoms, 5×5×5 k-mesh, 5 steps): 8 s on 4 vCPUs (Intel Xeon).", "r²SCAN single point with band energies, 3 runs (8 atoms, 5×5×5 k-mesh): from 7 s (bands at 15 k-points) to 10 s (bands at 98 k-points) on 4 vCPUs (Intel Xeon), summing to 25 s.", "Together these used 4.2 vCPU-minutes."]}}